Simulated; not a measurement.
{"formula": "Sc2In3", "space_group": "Fdd2", "property": "Bader charges", "method": {"name": "r²SCAN, with Bader's analysis of the density", "program": "our DFT code", "known_error": "In our tests on over 100 crystals, our DFT code's and VASP's mean charges of an element differed by 0.01 e in the median, and by about 0.3 e at most, in perchlorates, where our DFT code's match a calculation with all the electrons."}, "notes": ["A Bader charge is not an oxidation state: in a salt it's usually smaller, and in an alloy it also counts how the atoms share the space.", "Our own script averages the atoms' charges, and gives any maximum of the density on a bond between two like atoms of a non-metal or metalloid to those atoms.", "Electrons between the atoms, as in an electride, count as an atom's unless the density has a maximum there."], "caution": "The crystal's structure or ground state is in some doubt; see the notes after the results.", "structure": {"cell": {"a": 10.408, "b": 14.79, "c": 5.962}, "sites": [["Sc", "16b", 0.0547, 0.197, 0], ["In", "8a", 0, 0, 0.1005], ["In", "16b", 0.0594, 0.1091, 0.5187]], "relaxed_in": "r²SCAN", "starting_structure": "a calculated one from the Open Quantum Materials Database"}, "values": {"mean_charges_e": {"Sc": 1.39, "In": -0.93}, "mean_basin_volumes_Å3": {"Sc": 13.6, "In": 29.2}}, "ground_state": {"method": "r²SCAN", "program": "our DFT code", "energy_above_hull_meV_per_atom": 50, "magnetic_order": "none"}, "notes_on_the_results": {"notes": ["The remaining notes are on the crystal's structure and ground state.", "Another structure of this formula, one from Alexandria in space group P4/m, lies 31 meV per atom below the crystal."]}, "run_times": {"this_property": ["Our DFT code, r²SCAN single point with Bader charges (10 atoms, 480 k-points): 23 s on 16 vCPUs (Intel Xeon)."]}}